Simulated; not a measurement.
{"formula": "MnCl2", "space_group": "P-3m1", "property": "orbital make-up of the electronic states", "method": {"name": "r²SCAN+U+rVV10 (U = 1.7 eV on Mn), with Löwdin's projections of the states", "program": "our DFT code", "known_error": "In our tests on eleven compounds of Cr to Ni, VASP's U, which acts on other orbitals than our DFT code's, gave the d states 1 to 9 points more of the valence edge, in one made the lowest empty state another band's, and moved the d states' centre up by up to 0.4 eV and the anion's p down by up to 0.6 in the five where those were compared, while another choice of orbitals often changes a share by 10 to 60% of itself."}, "notes": ["Our DFT code projects the states on free atoms' orbitals, made orthogonal by Löwdin's method, and our own script averages over energy, so counts and shares are approximate.", "A shell's centre is the mean energy of the middle 80% of its filled states, over all its element's atoms, and its marks are the means around their 10% and 90% points. Its count includes its share of the bonds, so a formally empty shell has one too.", "Energies are from the valence-band top, and states are counted down to −12 eV, or −17 for Cl 3p. A shell may have gaps between its marks, so its centre is a mean and needn't be a level. Weight in a distant band can pull a mark far out, and the centre too.", "The U lowers the filled states of the shell that it acts on and raises the empty ones, so these figures depend on its size.", "The shares of the highest filled and the lowest empty state are means over any states that are degenerate with them. Those within 0.3 eV can differ, since a flatter band nearby can outweigh that state.", "The rest of the states lies in shells that aren't named, such as most elements' outer s, or in no orbital, as between the atoms. Most metals' empty p shells aren't projected on, so their neighbours' counts and shares take in part of that weight.", "The remaining notes are on the crystal's structure and ground state.", "In our tests on five chlorides and bromides, the gap in r²SCAN with a U was up to 1.5 eV too narrow.", "r²SCAN+U+rVV10 can choose the wrong magnetic order, or give one to a crystal that really has none."], "values": {"filled_shells": {"Mn 3d": {"electrons_per_atom": 5.2, "centre_eV": -2.81, "lower_mark_eV": -4.3, "upper_mark_eV": -0.7}, "Cl 3p": {"electrons_per_atom": 5.6, "centre_eV": -2.61, "lower_mark_eV": -4.2, "upper_mark_eV": -0.8}}, "shares_within_0.3_eV_of_the_valence_band_top_percent": {"Cl 3p": 65, "Mn 3d": 34, "the rest": 1}, "shares_within_0.3_eV_of_the_conduction_band_bottom_percent": {"Mn 3d": 87, "Cl 3p": 2, "the rest": 11}, "shares_of_the_highest_filled_state_percent": {"Cl 3p": 67, "Mn 3d": 33}, "shares_of_the_lowest_empty_state_percent": {"Mn 3d": 86, "Cl 3p": 2, "the rest": 12}}, "structure": {"cell": {"a": 3.69, "c": 5.805}, "sites": [["Mn", "1a", 0, 0, 0], ["Cl", "2d", "1/3", "2/3", 0.2397]], "relaxed_in": "r²SCAN+U+rVV10 (U = 1.7 eV on Mn)", "starting_structure": "a calculated one from the Alexandria database"}, "ground_state": {"method": "r²SCAN+U+rVV10", "program": "our DFT code", "energy_above_hull_meV_per_atom": 0, "magnetic_order": "antiferromagnetic"}, "run_times": {"this_property": ["Our DFT code, r²SCAN+U+rVV10 single point with density of states (6 atoms, 192 k-points, 1,445-point k-mesh for the density of states, spin-polarised): 10 s on 16 vCPUs (Intel Xeon)."]}}